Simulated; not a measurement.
{"formula": "NiV3O8", "space_group": "P1", "property": "surface energy and band edges", "of": {"face": "(1 1 0)", "terminations": ["O, with O at 0.90 Å, O at 1.33 Å and V at 1.48 Å beneath it as cut", "O, with Ni at 0.20 Å, O at 0.43 Å and V at 0.53 Å beneath it as cut"]}, "method": {"name": "r²SCAN+U (U = 2.4 eV on Ni and 1 eV on V) on a slab", "program": "dft"}, "notes": ["The cut breaks 7.9 V–O (1.92 to 2.15 Å) and 5.3 Ni–O (2.00 to 2.12 Å) bonds per nm², for the two new faces together.", "The slab's two sides differ, so its energy and stress are their means, and any pair of numbers is in the order of the terminations.", "With a U, the d or f electrons at a face may have several states, and no other was sought.", "The slab is bare and stoichiometric. A learned potential (PET-OMat) chose its cut.", "The remaining notes are on the crystal's structure and ground state.", "In our tests on oxides, the gap in r²SCAN with a U missed measured ones by 0.5 eV on average, and was about as often too wide as too narrow.", "r²SCAN+U can choose the wrong magnetic order, or give one to a crystal that really has none."], "caution": "Some of these results are doubtful; see the notes after them.", "values": {"mean_surface_energy_J_per_m2": null, "ionisation_energy_eV": null, "electron_affinity_eV": null}, "structure": {"cell": {"a": 3.796, "b": 6.261, "c": 6.298, "alpha": 74.3, "beta": 89.87, "gamma": 72.44}, "sites": [["Ni", "1a", 0, 0, 0], ["V", "1a", 0.5795, 0.828, 0.396], ["V", "1a", 0.7534, 0.6079, 0.9815], ["V", "1a", 0.8797, 0.2129, 0.4138], ["O", "1a", 0.0441, 0.9005, 0.3517], ["O", "1a", 0.1702, 0.6491, 0.9855], ["O", "1a", 0.4182, 0.1525, 0.3794], ["O", "1a", 0.5441, 0.9052, 0.0588], ["O", "1a", 0.6432, 0.7034, 0.6805], ["O", "1a", 0.7376, 0.5183, 0.3314], ["O", "1a", 0.8484, 0.3159, 0.0434], ["O", "1a", 0.9219, 0.142, 0.6801]], "relaxed_in": "r²SCAN+U (U = 2.4 eV on Ni and 1 eV on V)", "starting_structure": "a calculated one from the Alexandria database", "slab": {"atoms": 72, "thickness_A": 21.6, "surface_cell": {"a": 6.3, "b": 6.27, "gamma": 74.4}}}, "ground_state": {"method": "r²SCAN+U", "program": "dft", "energy_above_hull_meV_per_atom": 51, "magnetic_order": "ferromagnetic", "kind_of_order_is_decided_in_this_method": false}, "notes_on_the_results": {"notes": ["Those differ slightly, which adds to the error of any difference between the runs, and can by itself fail a check.", "As cut, the slab has an electric field inside, from a polar cut or from charge that passes between its sides, and it wasn't relaxed. Another termination of this face needn't have one. Such a field tilts a slab's levels, and makes its energy depend on its thickness. So its figures are unreliable, and none is given as a value.", "The remaining notes are on the crystal's structure and ground state.", "The crystal's relaxation began in space group Cm with 12 atoms in the primitive cell, and didn't keep that symmetry.", "The magnetic order is undecided, since the lowest states are too close to rank with confidence."], "on_the_method": {"known_error": "None applies, since it gives no value."}}, "run_times": {"this_property": ["The learned potential PET-OMat, first guess at the structure, which DFT may not use (24 atoms): 10 s on 4 vCPUs (AMD EPYC).", "The learned potential PET-OMat, screening and relaxations of candidate slabs, 8 runs: from 10 s (at most 96 atoms) to 6.8 min (at most 96 atoms, 1 face) on 16 vCPUs, summing to 35 min.", "r²SCAN+U single point, 25 runs (spin-polarised): from 26 s (24 atoms, 120 k-points) to 19 min (72 atoms, 81 k-points, cell with vacuum) on 16 vCPUs, summing to 2.3 h.", "r²SCAN+U single point, 6 runs (spin-polarised, cell with vacuum): from 18 min (216 atoms, 8 k-points) to 45 min (216 atoms, 24 k-points) on 32 vCPUs, summing to 3.1 h.", "r²SCAN+U single point, with its SCF unconverged (144 atoms, 15 k-points, spin-polarised, cell with vacuum): 3.5 h on 32 vCPUs (AMD EPYC).", "r²SCAN+U single point, out of memory, 2 runs (144 atoms, spin-polarised, cell with vacuum): 17 s (15 k-points) and 22 s (36 k-points) on 32 vCPUs.", "r²SCAN+U single point (144 atoms, 15 k-points, spin-polarised, cell with vacuum): 58 min on 32 vCPUs (AMD EPYC).", "r²SCAN+U single point, unfinished (144 atoms, 45 k-points, spin-polarised, cell with vacuum): 44 min on 32 vCPUs (AMD EPYC).", "r²SCAN+U relaxation in a fixed cell, 5 runs (spin-polarised): from 81 s (24 atoms, 120 k-points, 7 steps) to 28 min (144 atoms, 6 k-points, cell with vacuum, 18 steps) on 16 vCPUs (AMD EPYC), summing to 63 min.", "r²SCAN+U relaxation in a fixed cell, 3 runs (216 atoms, spin-polarised, cell with vacuum): from 25 min (10 k-points, 7 steps) to 43 min (6 k-points, 15 steps) on 32 vCPUs (AMD EPYC), summing to 1.8 h.", "r²SCAN+U single point with band energies (216 atoms, 24 k-points, bands at 11 k-points, spin-polarised, cell with vacuum): 50 min on 32 vCPUs (Intel Xeon).", "r²SCAN+U single point with band energies, 2 runs (spin-polarised): 15 s (12 atoms, 128 k-points, bands at 1 k-point) and 18 min (216 atoms, 8 k-points, bands at 11 k-points, cell with vacuum) on 16 vCPUs (AMD EPYC).", "r²SCAN+U single point with band energies (12 atoms, 72 k-points, bands at 1 k-point, spin-polarised): 22 s on 4 vCPUs (AMD EPYC).", "HSE06 single point with band energies (12 atoms, 72 k-points, bands at 5 k-points, spin-polarised): 62 s on 16 vCPUs (AMD EPYC).", "Together these used 418 vCPU-hours.", "These runs were for 9 cuts of its faces together."]}}